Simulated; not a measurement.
{"formula": "Cs8Sb2S", "space_group": "Immm", "property": "Bader charges", "method": {"name": "r²SCAN+rVV10, with Bader's analysis of the density", "program": "our DFT code", "known_error": "In our tests on over 100 crystals, our DFT code's and VASP's mean charges of an element differed by 0.01 e in the median, and by about 0.3 e at most, in perchlorates, where our DFT code's match a calculation with all the electrons."}, "notes": ["A Bader charge is not an oxidation state: in a salt it's usually smaller, and in an alloy it also counts how the atoms share the space.", "Our own script averages the atoms' charges, and gives any maximum of the density on a bond between two like atoms of a non-metal or metalloid to those atoms.", "The values leave out spin–orbit coupling.", "The remaining notes are on the crystal's structure and ground state.", "Without spin–orbit coupling, a narrow gap in r²SCAN+rVV10 of a compound of Sb, Te, Hg or Tl can be too wide as well as too narrow."], "values": {"mean_charges_e": {"Cs": 0.66, "Sb": -1.88, "S": -1.51}, "mean_basin_volumes_Å3": {"Cs": 40.7, "Sb": 66.1, "S": 45.6}}, "structure": {"cell": {"a": 6.321, "b": 8.495, "c": 19.109}, "sites": [["Cs", "4g", 0, 0.2465, 0], ["Cs", "4i", 0, 0, 0.1965], ["Cs", "8l", 0, 0.2498, 0.3603], ["Sb", "4j", 0.5, 0, 0.3234], ["S", "2b", 0, 0.5, 0.5]], "relaxed_in": "r²SCAN+rVV10", "starting_structure": "a calculated one from the Alexandria database"}, "ground_state": {"method": "r²SCAN+rVV10", "program": "our DFT code", "energy_above_hull_meV_per_atom": 21, "magnetic_order": "none"}, "notes_on_the_results": {"notes": ["The remaining notes are on the crystal's structure and ground state.", "The crystal's relaxation began in space group C2/m with 11 atoms in the primitive cell, and ended within 0.03 Å of the higher symmetry of space group Immm."]}, "run_times": {"this_property": ["Our DFT code, r²SCAN+rVV10 single point with Bader charges (11 atoms, 80 k-points): 19 s on 16 vCPUs (Intel Xeon)."]}}